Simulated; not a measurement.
{"formula": "Ta2Mo2O11", "space_group": "R-3m", "property": "lattice thermal conductivity", "of": {"temperature_K": 300}, "method": {"name": "harmonic phonons by finite displacements in r²SCAN+rVV10", "program": "Our DFT code for the forces and phonopy 4.13 for the interpolation, with our own scripts for the force constants and sums", "known_error": "In our tests of r²SCAN, 11 of 136 crystals with a measured structure had an imaginary mode, and in 7 crystals whose lowest mode was at 20i to 73i cm⁻¹, VASP's lay within 9 cm⁻¹ of it."}, "notes": ["Wavevectors q are in the reciprocal axes of the conventional cell.", "The values leave out spin–orbit coupling.", "The remaining notes are on the crystal's structure and ground state.", "In a wide-gap oxide of Ti, V, Nb, Ta, Mo or W, the gap in r²SCAN+rVV10 is typically 0 to 15% below the measured edge of absorption, by our tests.", "With spin–orbit coupling a gap in r²SCAN+rVV10 is usually too narrow, so it needn't be nearer the real one than the gap without."], "caution": "Some of these results are doubtful; see the notes after them.", "values": {"conductivity_W_per_m_K": null}, "structure": {"cell": {"a": 5.639, "c": 24.921}, "sites": [["Ta", "6c", 0, 0, 0.127], ["Mo", "6c", 0, 0, 0.3842], ["O", "6c", 0, 0, 0.3159], ["O", "9d", 0.5, 0, 0.5], ["O", "18h", 0.1615, 0.8385, 0.0751]], "relaxed_in": "r²SCAN+rVV10", "starting_structure": "a calculated one from the Materials Project"}, "ground_state": {"method": "r²SCAN+rVV10", "program": "our DFT code", "energy_above_hull_meV_per_atom": 16, "magnetic_order": "none"}, "notes_on_the_results": {"notes": ["No conductivity was calculated, since the Boltzmann equation needs every phonon to be real.", "There are imaginary modes at 4 of the 4 wavevectors that were calculated. The lowest calculated mode is 39i cm⁻¹ at q = (0, 0, 3/2). It has 86% of its kinetic energy on O and 11% on Ta. O moves furthest. So the crystal would distort at 0 K, unless zero-point motion prevents it. Heat can make such a structure stable, which harmonic phonons can't show."]}, "run_times": {"this_property": ["Our DFT code, r²SCAN+rVV10 single point (15 atoms, 128 k-points): 11 s on 4 vCPUs (AMD EPYC).", "Our DFT code, r²SCAN+rVV10 single point, 49 runs: from 11 s (15 atoms, 128 k-points) to 46 s (30 atoms, 64 k-points) on 16 vCPUs, summing to 17 min.", "Our DFT code, r²SCAN DFPT permittivity and Born charges with their ground state (15 atoms, 49 k-points, further k-points of its own for the field's response): 18 s on 4 vCPUs (AMD EPYC).", "phonopy, phonon spectrum and thermal properties from given force constants (15 atoms): 11 s on 4 vCPUs (Intel Xeon).", "phonopy, phonon density of states from given force constants (15 atoms): 5 s on 4 vCPUs (Intel Xeon).", "Together these used 4.6 vCPU-hours."]}}